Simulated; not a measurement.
{"formula": "SrSc4Cu5", "space_group": "P4/mmm", "property": "optical response and colour of a metal", "method": {"name": "r²SCAN", "program": "dft", "known_error": "In our tests on 21 metals, its reflectance near 633 nm missed the measured one by 4 percentage points in the median, but by 19 to 28 in copper, TiN and AuAl₂, and in an earlier test by 38 in VN."}, "notes": ["The spectrum is that of independent particles, without local fields or spin–orbit coupling. The free electrons' damping isn't calculated, but taken as 0.1 eV. The transitions between bands are smeared by 0.1 eV, and their lifetimes, which would smooth peaks and dips, are left out.", "A reflectance is a flat surface's at normal incidence, and the colour is that of its mirror reflection in daylight. They and ε are means over polarisations. The film is free-standing and has that mean ε, and the sunlight is AM1.5G. The sphere is far smaller than the wavelength, and a value for a range is a mean over photon energy. The dip is the lowest clear local minimum from 390 to 750 nm, and its place is only rough.", "r²SCAN puts the filled d bands of Cu too high, so any transitions from them begin too low, in a true metal by some tenths of an eV.", "The lowest plasmon is taken as the first energy at which ε₁ rises through zero with an ε₂ under 2, or under 5 if that zero is sharp. The strongest peak of energy loss can lie far higher. Over 8 eV ε₁ often grazes zero, so the plasmon can be many eV wide, and another zero could have counted. Its energy hasn't been tested against measurement."], "values": {"unscreened_plasma_energy_of_free_electrons_eV": 4.33, "least_unscreened_plasma_energy_over_polarisations_eV": 2.71, "polarisation_of_plasmon_and_onset": "across c", "lowest_plasmon_eV": 12.27, "interband_onset_eV": null, "reflectance_percent": {"450 nm": 32, "550 nm": 40, "633 nm": 47, "650 nm": 48}, "permittivity_at_633_nm": {"ε1": -2.7, "ε2": 8.2}, "dip_in_reflectance": {"wavelength_nm": 480, "reflectance_percent": 31}, "interband_ε2": {"0.5 eV": 117, "0.75 eV": 34, "1 eV": 15, "1.25 eV": 8.6, "1.5 eV": 6.8, "2 eV": 7.9, "3 eV": 7.6, "5 eV": 7.5}, "plasmonic_quality_−ε1/ε2_at_633_nm": 0.33, "colour_CIELAB": {"L*": 70, "a*": 6, "b*": 11, "C*": 12}, "sunlight_absorbed_by_an_opaque_piece_percent": 40, "daylight_through_a_10_nm_film_percent": 50, "width_of_hyperbolic_range_eV": 0.0, "absorption_of_a_small_sphere_in_water_um2_per_um3": {"400 to 700 nm": 27, "700 to 1350 nm": 9.2}, "mean_interband_ε2_from_800_to_2500_nm": 27}, "structure": {"cell": {"a": 3.318, "c": 16.709}, "sites": [["Sr", "1a", 0, 0, 0], ["Sc", "2g", 0, 0, 0.2155], ["Sc", "2g", 0, 0, 0.4051], ["Cu", "1d", 0.5, 0.5, 0.5], ["Cu", "2h", 0.5, 0.5, 0.1343], ["Cu", "2h", 0.5, 0.5, 0.3094]], "relaxed_in": "r²SCAN", "starting_structure": "a guess, made by putting other elements into a known structure and scaling its cell"}, "ground_state": {"method": "r²SCAN", "program": "dft", "energy_above_hull_meV_per_atom": 64, "magnetic_order": "none"}, "notes_on_the_results": {"notes": ["The free electrons' plasma energy is 4.33 eV (4.9 across c and 2.7 along c). The plasmon is given for light polarised across c, where the crystal conducts best. That polarisation's ε₁ first rises through zero at 2.42 eV, but with an ε₂ of 6.6 that is too damped to count as a plasmon. The lowest zero that is sharp, or has little loss, is the plasmon at 12.27 eV.", "Up to 8 eV, the mean ε₂ of the transitions between bands has local peaks of 9.5 at 3.5 eV and 8.6 at 5.4 eV. For light polarised across c, the ε₂ of the transitions between bands is already over 1 at 0.3 eV, the lowest energy that is looked at, so no onset is given. A clear window, in which it stays under 1 just above the plasmon, is looked for only where the plasmon lies under 5 eV.", "At 633 nm, depending on the polarisation, it reflects 44% across c and 52% along c, a contrast of 8 points.", "Between 0.5 and 5 eV, a small sphere of it in water absorbs with its most prominent peak at 2.24 eV, where its cross-section for each volume is 33 μm² per μm³ and ε is −1.5 + 5.7i. By 5 eV that cross-section has risen further, to 52. The sphere's plasmon needs ε₁ near −3.5 and a small ε₂.", "From 4.47 eV to 4.79 eV, ε₁ is negative for one polarisation and positive for another, and that is the widest of several such stretches. But to count as hyperbolic it has to be larger in size than ε₂ in both, and no such range is 0.05 eV wide. Within that stretch it comes nearest at 4.65 eV, where ε is 1.1 + 6.3i across c and −1.1 + 6.0i along c."]}, "run_times": {"this_property": ["r²SCAN single point with independent-particle optics (10 atoms, 324 k-points, 162-point k-mesh for the optics, 158 bands, k·p interpolation between the k-points): 62 s on 4 vCPUs (AMD EPYC)."]}}